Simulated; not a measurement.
{"title": "Selective deposition: a molecule's loss from a full layer of BuSH [butanethiol] on bare Pt(111), by H₂O [water]", "notation": "A star marks what is bound to the surface. Where an atom or a bond is called the face's, it may be the layer's.", "scope": "Only a few sorts of loss were searched, and “the by-product” is whatever leaves the layer. The co-reactant has to react within the layer. Any that splits elsewhere on the metal and diffuses in is left out. No other isomer of what leaves was searched.", "series": [{"series": "Selective deposition: a molecule's loss from a layer of BuSH [butanethiol] on each surface, by H₂O [water]", "what_changes": "the surface"}, {"series": "Selective deposition: a molecule's loss from a layer of each inhibitor on bare Pt(111), by H₂O [water]", "what_changes": "the inhibitor"}, {"series": "Selective deposition: a molecule's loss from a layer of BuSH [butanethiol] on bare Pt(111), by each co-reactant", "what_changes": "the co-reactant"}], "method": {"slab": "The slab was cut from the bulk crystal, with 4 atomic layers. The lowest 2 are held at the bulk's places. Its pattern was then repeated in a wider cell. It carries a layer of C₄H₉S from BuSH, held by S–Pt bonds (BuSH → C₄H₉S* + ½ H₂), with 9 in the cell, or 5.4 per nm². Learned potentials proposed that packing, and it's full by our own criterion. For each sort of loss up to three molecules were tried, from the half that the potential finds better held (or the nearest pairs, for a disulfide), and the easiest is given. A weaker one may go sooner, and the last ones later. For this record DFT relaxed all but the 50 held atoms of the slab's 226 (Pt₁₀₀C₃₆H₈₁S₉), in a periodic cell of 13.88 by 13.88 Å at 120° (1.67 nm²) that is 30 Å high.", "dft": "Plane-wave PAW DFT, with a cutoff of 570 eV (around which the plane waves fade out), a 2×2 mesh of k-points shifted from Γ by 0.5 and 0.5 of a step, Gaussian smearing of 0.2 eV and a dipole correction. Each gas is one molecule in a box, at the same cutoff. Structures were converged on r²SCAN+rVV10's own forces, to 0.03 eV/Å unless a doubt says otherwise, by our optimiser, in which a learned potential only chooses the next point. Each energy is then a single point with a search for lower electronic states, magnetic ones included. The values in optB88-vdW, rev-vdW-DF2 and RPBE are such single points on r²SCAN+rVV10's structures, and not those methods' own minima or saddles. RPBE has no dispersion term, so can put a state that dispersion binds, as it does a large adsorbed molecule, far too high.", "search_for_poses": "The bound state is the lowest unreacted one that the searches for reactions met, so only places near the reacting sites were tried.", "search_for_reactions": "The sorts of reaction were chosen by rule, from the molecule's groups and the face's sites. Each was searched with the potential PET-MAD (PET-MAD-S 1.6, learned from r²SCAN without spin), with D3(BJ) added, from many docked starts at a few sites of each kind, by climbing from half-made bonds and by driving them. DFT followed the likeliest paths of the likeliest sorts, going by their tops and by how firmly their products are held. A product is its own path's, and a lower one may lie at another site. A saddle has a negative curvature in DFT, and was followed down on both sides. No barrier was searched for between the gas, the bound state and a path's own start. A lower path, or another reaction altogether, may exist.", "warnings": "The optimiser's points go through the program's interface for dynamics, which can warn of a trajectory's energy whenever the search jumps to an unrelated structure. A real change of electronic state at a given structure shows against its single point, and is then listed as a doubt.", "states": "All of these are r²SCAN+rVV10's, unless a key names another method. An atom's number is its place in the cell, and a bonded neighbour is any atom within about 1.3 times the sum of the covalent radii, which at a saddle can be a mere contact. Energies count from the surface before the step, with any arriving gas far away. An imaginary wavenumber is from DFT's curvature along a direction that the optimiser's model gave, so its size is a lower limit. Where a molecule has no bound empty level, its LUMO is a state of its box. A d band's centre is taken from 10 eV below the Fermi level to 5 eV above. The dipole is the whole cell's, and is positive where its positive end is on top. Lists of vibrations hold the other atoms still, and so can give a smaller imaginary one. Positions are those of the molecule and the atoms that hold it, with the vacuum along +z."}, "known_errors": ["This method's transition states missed our check against measurements: r²SCAN+rVV10 put 18 of 19, mostly of small molecules on silicon and metals, lower against the gas than experiments do, and was off by 0.38 eV on average (76% of their mean size, or 3.7 decades in a rate at 250 °C), and rev-vdW-DF2 by 0.30 eV (59%). A second check judged r²SCAN+rVV10's mean errors by pass marks that we fixed beforehand. Its measurements are mostly of small molecules, and its desorptions mostly of weakly bound ones, near 200 K. The 55 free-energy barriers to desorption from metals were 22% off, mostly too high, which passes, but is no better than guessing one value for all (rev-vdW-DF2 was 30% off, mostly too low, and misses). Without Au and Ag r²SCAN+rVV10's error is 32%, which would miss. The 31 on bare oxides and graphite were 18% off, which passes (rev-vdW-DF2 was 29% off, and misses). The 20 prefactors of desorption were 1.5 decades off, mostly too high, which only just passes, but is no better than guessing one value for all. The 16 free-energy barriers to a first reaction on metals were 26% off, mostly too low, which misses (rev-vdW-DF2 was 26% off, mostly too low, and misses). The 14 free-energy barriers to a layer's decomposition on metals were 51% off, mostly too high, which misses, and is no better than guessing one value for all (rev-vdW-DF2 was 50% off, and misses). The worst was four times too high, in a perfect layer that left its fragments no free site, and 3 more layers gave no value. The 10 chances that a precursor reacts at a collision were 4.2 decades off, too high in 8, which misses, and is no better than guessing one value for all (rev-vdW-DF2 was 4.0 decades off, too high in 8, and misses). About half of those references are our estimates from the dose that saturates a face, whereas the calculation is for its best site. The 12 chances that H₂ or CH₄ reacts at a collision with a metal were 1.6 decades off, too high in 12, which passes (rev-vdW-DF2 was 1.0 decades off, too high in 10, and passes). The 43 full layers' densities were 27% off, which misses. On metals the outcome was right for 42 of 43 molecules that react on heating, and 18 of 27 that leave whole, which misses. Another 5 of its slowest cases hadn't ended. No rate was checked for a precursor of Mo, Ru or Hf, on a native oxide, or for any precursor on a layer.", "Outside the rates, energies are electronic ones, extrapolated to no smearing, with no zero-point, thermal or entropy terms and no spin–orbit coupling. They hold for this slab and coverage, and the slab's size wasn't varied for this case.", "The layer is one small, perfect patch, and its neighbours' rearranging adds noise to every energy. A molecule beside a gap, a step or an earlier loss may go much sooner. One that has made further bonds to the face or to its neighbours, which this layer leaves out, may go much later.", "These are calculated steps on ideal slabs, and no forecast of whether or where a film grows, even where the methods agree. A rule that we built on such steps called 22 of 50 published cases of selective deposition rightly (44%), where always saying “no selectivity” gets 25."], "doubts": ["Some of these results are doubtful; see the notes after them."], "binding": {"reference": "The binding counts from another form of the surface, 0.03 eV below the prepared one in r²SCAN+rVV10, which was met in this search, so that the surface's own rearrangement isn't taken for binding. “The surface alone” below is that form, whose levels and dipole can differ from the prepared one's.", "value": {"quantity": "adsorption energy, which is negative where it binds. With its sign turned it's the barrier to desorption, if none lies in the way of adsorption", "eV": {"r²SCAN+rVV10": -0.3, "optB88-vdW": -0.22, "rev-vdW-DF2": -0.16, "RPBE": 0.61}, "agreement": "The slab's 3 methods with dispersion agree on the sign, and span 0.14 eV, or 47% of r²SCAN+rVV10's value. RPBE, without dispersion, has the opposite sign to r²SCAN+rVV10."}, "held_by": "1 hydrogen bond between its H and the face's S", "shortest_distances_Å": {"its H to the face's S": 2.4}, "states": {"the surface alone": {"bonded_neighbours_Å": {"Pt86": "S217 2.28, 9 Pt at 2.68 to 2.92", "S147": "C146 1.84, Pt77 2.29, Pt78 2.30, Pt76 2.70"}, "bader_charges_e": {"Pt86": 0.05, "S147": -0.07}, "work_function_eV": 3.42, "d_band_centres_from_the_fermi_level_eV": {"Pt86": -3.09}, "dipole_e_Å": 2.23}, "the free molecule": {"bonded_neighbours_Å": {"O227": "H228 0.96, H229 0.96", "H228": "O227 0.96", "H229": "O227 0.96"}, "bader_charges_e": {"O227": -1.14, "H228": 0.57, "H229": 0.57}, "homo_lumo_gap_eV": {"r²SCAN+rVV10": 7.22}}, "the bound molecule": {"bonded_neighbours_Å": {"Pt86": "S217 2.30, 9 Pt at 2.70 to 2.94", "S147": "C146 1.84, Pt77 2.29, Pt78 2.30, Pt76 2.72", "O227": "H228 0.97, H229 0.97", "H228": "O227 0.97", "H229": "O227 0.97"}, "bader_charges_e": {"Pt86": 0.03, "S147": -0.11, "O227": -1.19, "H228": 0.56, "H229": 0.57, "sum over the atoms from the gas": -0.05}, "work_function_eV": 3.61, "dipole_e_Å": 2.06}}, "vibrations": {"method": "r²SCAN+rVV10, harmonic, with imaginary wavenumbers written as negative", "moving_atoms": "H2O", "zero_point_energy_less_the_reactants_eV": 0.07, "wavenumbers_per_cm": [3649, 3593, 1636, 500, 336, 316, 236, 158, 102]}, "positions_Å": "Pt76 0.07 6.35 12.70; Pt77 1.43 3.93 12.96; Pt78 2.86 6.41 12.90; Pt86 -1.30 8.68 12.97; C146 2.89 4.92 15.99; S147 1.74 5.45 14.66; O227 -0.97 6.83 16.07; H228 -0.13 6.46 15.77; H229 -1.38 7.11 15.23"}, "reactions": [{"sort": "the group's replacement by the co-reactant", "equation": "C₄H₉S* + H₂O → BuSH + OH*", "reacting_bonds": {"where_the_path's_search_began": "at a Pt atom bonded to nine Pt, for the first molecule that was tried", "bonds_to_form": ["H228–S217"], "bonds_to_break": ["O227–H228"], "pairs_that_the_search_drew_together": ["O227–Pt91"], "bonds_free_to_break_or_stay": ["S217–Pt86", "S217–Pt87"]}, "outcome": "One saddle was found on the path.", "reference": "Its energies count from another form of the surface, 0.03 eV below the prepared one in r²SCAN+rVV10.", "values": [{"quantity": "barrier, from the bound molecule to the highest saddle", "eV": {"r²SCAN+rVV10": 1.92, "optB88-vdW": 1.81, "rev-vdW-DF2": 1.84, "RPBE": 2.03}, "agreement": "The slab's 3 methods with dispersion span 0.11 eV, or 6% of r²SCAN+rVV10's value."}, {"quantity": "energy of the highest saddle, from the reactants apart", "eV": {"r²SCAN+rVV10": 1.63, "optB88-vdW": 1.59, "rev-vdW-DF2": 1.68, "RPBE": 2.64}, "agreement": "The slab's 3 methods with dispersion agree on the sign, and span 0.09 eV, or 6% of r²SCAN+rVV10's value. RPBE, without dispersion, has the same sign as r²SCAN+rVV10."}, {"quantity": "reaction energy with all the products on the surface, from the reactants apart", "eV": {"r²SCAN+rVV10": 1.55, "optB88-vdW": 1.56, "rev-vdW-DF2": 1.66, "RPBE": 2.77}, "agreement": "The slab's 3 methods with dispersion agree on the sign, and span 0.11 eV, or 7% of r²SCAN+rVV10's value. RPBE, without dispersion, has the same sign as r²SCAN+rVV10."}, {"quantity": "reaction energy with the by-product in the gas, from the reactants apart", "eV": {"r²SCAN+rVV10": 2.02, "optB88-vdW": 1.98, "rev-vdW-DF2": 1.93, "RPBE": 0.64}, "agreement": "The slab's 3 methods with dispersion agree on the sign, and span 0.09 eV, or 4% of r²SCAN+rVV10's value. RPBE, without dispersion, has the same sign as r²SCAN+rVV10."}, {"quantity": "desorption energy of the by-product, which includes the surface's relaxation afterwards, with no barrier searched for", "eV": {"r²SCAN+rVV10": 0.47, "optB88-vdW": 0.42, "rev-vdW-DF2": 0.27, "RPBE": -2.13}, "agreement": "The slab's 3 methods with dispersion agree on the sign, and span 0.20 eV, or 43% of r²SCAN+rVV10's value. RPBE, without dispersion, has the opposite sign to r²SCAN+rVV10."}], "states": [{"state": "the path's start", "is": "a minimum", "energy_eV": -0.25, "lengths_Å": {"H228–S217": 2.93, "O227–H228": 0.97, "O227–Pt91": 4.45, "S217–Pt86": 2.31, "S217–Pt87": 2.36}}, {"state": "the saddle", "is": "a saddle", "energy_eV": 1.63, "lengths_Å": {"H228–S217": 1.42, "O227–H228": 1.73, "O227–Pt91": 3.31, "S217–Pt86": 2.99, "S217–Pt87": 2.44}, "angles_deg": {"O227–H228–S217": 157, "Pt86–S217–H228": 49, "Pt87–S217–H228": 103}, "imaginary_wavenumber_per_cm": 166, "bonded_neighbours_Å": {"Pt86": "9 Pt at 2.66 to 2.85", "Pt87": "S217 2.44, 9 Pt at 2.68 to 2.94", "Pt91": "9 Pt at 2.69 to 2.85", "S217": "H228 1.42, C216 1.83, Pt87 2.44", "O227": "H229 0.97, Pt76 2.11", "H228": "S217 1.42"}, "bader_charges_e": {"Pt86": 0.0, "Pt87": 0.03, "Pt91": -0.05, "S217": -0.06, "O227": -1.05, "H228": 0.21}, "work_function_eV": 3.42, "dipole_e_Å": 2.23, "other_bonds_since_the_reactants": "Pt76–O227 formed"}, {"state": "the path's end", "is": "a minimum", "energy_eV": 1.55, "lengths_Å": {"H228–S217": 1.37, "O227–H228": 2.63, "O227–Pt91": 3.37, "S217–Pt86": 3.13, "S217–Pt87": 2.37}, "bonded_neighbours_Å": {"Pt86": "9 Pt at 2.68 to 2.82", "Pt87": "S217 2.37, 9 Pt at 2.70 to 2.90", "Pt91": "9 Pt at 2.69 to 2.82", "S217": "H228 1.37, C216 1.82, Pt87 2.37", "O227": "H229 0.97, Pt76 2.05", "H228": "S217 1.37"}, "bader_charges_e": {"Pt86": 0.0, "Pt87": 0.02, "Pt91": -0.05, "S217": 0.09, "O227": -1.04, "H228": 0.05}, "work_function_eV": 3.41, "dipole_e_Å": 2.24, "other_bonds_since_the_reactants": "Pt76–O227 formed"}, {"state": "the surface after the step", "is": "a minimum", "lengths_Å": {"O227–Pt91": 3.38}, "bonded_neighbours_Å": {"Pt86": "O227 2.01, 9 Pt at 2.72 to 2.93", "Pt87": "9 Pt at 2.72 to 2.82, S203 2.75", "Pt91": "9 Pt at 2.73 to 2.78", "O227": "H229 0.97, Pt86 2.01"}, "bader_charges_e": {"Pt86": 0.32, "Pt87": -0.02, "Pt91": -0.06, "O227": -1.0}, "work_function_eV": 3.59, "dipole_e_Å": 2.08, "other_bonds_since_the_reactants": "Pt86–O227 formed"}, {"state": "the leaving gas", "is": "a molecule of C₄H₁₀S", "lengths_Å": {"H228–S217": 1.34}, "bonded_neighbours_Å": {"S217": "H228 1.34, C216 1.82", "H228": "S217 1.34"}, "bader_charges_e": {"S217": 0.0, "H228": -0.06}, "homo_lumo_gap_eV": {"r²SCAN+rVV10": 5.38}}], "vibrations_at_its_top": {"method": "r²SCAN+rVV10, harmonic, with imaginary wavenumbers written as negative", "moving_atoms": "C4H11OS", "zero_point_energy_less_the_reactants_eV": -0.01, "wavenumbers_per_cm": [3616, 3128, 3082, 3075, 3050, 3044, 3016, 3004, 2999, 2977, 1784, 1496, 1486, 1480, 1467, 1438, 1392, 1371, 1328, 1310, 1294, 1217, 1216, 1112, 1082, 1061, 1023, 948, 923, 900, 884, 791, 763, 742, 687, 455, 418, 362, 344, 283, 241, 224, 217, 167, 141, 122, 115, 107, 74, 62, -177]}, "positions_Å": {"the saddle": "Pt76 -0.04 6.43 12.84; Pt86 -1.40 8.74 12.61; Pt87 -0.05 11.03 12.93; Pt91 1.44 8.74 12.71; C213 0.96 7.47 19.40; C214 1.45 8.25 18.19; C215 0.30 8.90 17.41; C216 0.81 9.58 16.15; S217 -0.60 10.13 15.13; H218 0.40 8.11 20.09; H219 0.30 6.65 19.10; H220 1.79 7.03 19.96; H221 2.00 7.58 17.51; H222 2.16 9.02 18.49; H223 -0.43 8.13 17.13; H224 -0.23 9.62 18.05; H225 1.39 8.89 15.54; H226 1.44 10.44 16.37; O227 -0.50 7.06 14.80; H228 -0.84 8.75 14.87; H229 0.33 6.87 15.26", "the surface after the step": "Pt86 -1.34 8.77 12.97; Pt87 -0.05 11.15 12.71; Pt91 1.38 8.79 12.74; O227 -1.15 8.76 14.97; H229 -0.20 8.78 15.11"}}], "rates": {"about": "Rates are by transition-state theory, from each named method's energies on r²SCAN+rVV10's structures, with a value for each temperature. The spread is the range of the methods' logarithms. rev-vdW-DF2 and optB88-vdW are close kin, so their agreement shows little. Gases are ideal, with their translation, rigid rotation, symmetry number and spin. Calculated vibrations are r²SCAN+rVV10's harmonic ones, of the whole molecule and of the surface's light atoms that it engages. A small imaginary one counts as real, and any under 50 cm⁻¹ is raised to that. Every site is taken to cover 0.2 nm², to match the calculated one, to ignore its neighbours and to trap each molecule that strikes it while it's empty. Desorption follows from that by detailed balance. “At once” marks a constant over kT/h, about 10¹³ s⁻¹, where this theory fails and no spread is given. A reaction's rate is how fast an unreacted site is converted for good, if that were its only reaction. A layer's group that leaves as a molecule counts as lost only once it's in the gas. The rate includes the wait for a molecule, so it can't exceed the collisions, and methods that all reach that limit may still differ on the barrier. Tunnelling, other conformers and a weakly bound molecule's free gliding are left out, so the spread isn't the whole error. These are single steps on an ideal face, and not rates of growth.", "celsius": [150, 250, 350, 450], "gas_pressure_Pa": 10, "log10_collisions_with_a_site_per_second": [4.8, 4.7, 4.7, 4.7], "the_whole_molecule": {"vibrations": "calculated", "entropy_of_adsorption_J_per_mol_K_at_250_C_and_1_bar": -136, "desorption": {"log10_rate_constant_per_second": {"r²SCAN+rVV10": ["at once", "at once", "at once", "at once"], "rev-vdW-DF2": ["at once", "at once", "at once", "at once"], "optB88-vdW": ["at once", "at once", "at once", "at once"]}}, "log10_share_of_sites_taken_if_it_did_not_react": {"r²SCAN+rVV10": [-8.5, -9.0, -9.3, -9.5], "rev-vdW-DF2": [-10.1, -10.3, -10.4, -10.5], "optB88-vdW": [-9.4, -9.8, -10.0, -10.1], "spread": [1.6, 1.3, 1.1, 1.0]}}, "reactions": [{"equation": "C₄H₉S* + H₂O → BuSH + OH*", "vibrations": "calculated", "over_its_transition_state_from_the_bound_molecule": {"log10_prefactor_per_second_at_250_C": 12.1, "arrhenius_activation_energy_eV_at_250_C": {"r²SCAN+rVV10": 1.82, "rev-vdW-DF2": 1.73, "optB88-vdW": 1.7}, "log10_rate_constant_per_second": {"r²SCAN+rVV10": [-9.6, -5.5, -2.7, -0.6], "rev-vdW-DF2": [-8.6, -4.6, -2.0, 0.0], "optB88-vdW": [-8.2, -4.3, -1.7, 0.2], "spread": [1.4, 1.2, 1.0, 0.8]}}, "log10_reverse_rate_constant_per_second": {"r²SCAN+rVV10": [12.4, 12.5, 12.5, 12.6], "rev-vdW-DF2": ["at once", 13.0, 13.0, 13.0], "optB88-vdW": [12.9, 12.9, 12.9, 12.9], "spread": [null, 0.5, 0.5, 0.4]}, "desorption_of_its_by_product": "at once", "log10_chance_that_a_colliding_molecule_reacts_before_it_leaves": {"r²SCAN+rVV10": [-22.9, -19.2, -16.7, -14.8], "rev-vdW-DF2": [-23.5, -19.7, -17.1, -15.2], "optB88-vdW": [-22.4, -18.8, -16.4, -14.6], "spread": [1.1, 0.9, 0.7, 0.6]}, "log10_rate_per_site_per_second": {"r²SCAN+rVV10": [-18.1, -14.5, -12.0, -10.2], "rev-vdW-DF2": [-18.7, -15.0, -12.4, -10.5], "optB88-vdW": [-17.6, -14.1, -11.7, -9.9], "spread": [1.1, 0.9, 0.7, 0.6]}}]}, "notes_on_the_results": {"doubts": ["The layer is crowded, in that its weakest molecule gains 1.0 eV less than a lone one in r²SCAN+rVV10. Any one molecule's loss can relieve that, so a fast loss may only thin the layer."]}, "run_times": ["r²SCAN+rVV10 relaxation, with the learned potential PET-MAD choosing the steps, 7 runs (214 to 229 atoms): 370 to 1,871 s each on 16 vCPUs (AMD EPYC, Intel Xeon).", "a run of the DFT code that needed more memory, 7 runs (226 to 229 atoms): 968 to 12,650 s each on 16 vCPUs (AMD EPYC, Intel Xeon).", "r²SCAN+rVV10 single point, with a search for lower electronic states, 6 runs (226 to 229 atoms): 1,374 to 4,244 s each on 32 vCPUs (AMD EPYC, Intel Xeon).", "r²SCAN+rVV10 relaxation of a molecule in the DFT code, with the learned potential PET-MAD choosing the steps, 2 runs (3 to 15 atoms): 14 to 30 s each on 8 vCPUs (AMD EPYC).", "r²SCAN+rVV10 single point of a molecule in the DFT code, with a search for lower electronic states, 2 runs (3 to 15 atoms): 15 to 27 s each on 8 vCPUs (AMD EPYC).", "search for the step's paths with the learned potential PET-MAD and D3(BJ) (229 atoms): 7,307 s on 32 vCPUs (Intel Xeon).", "r²SCAN+rVV10 search for saddles and their ends in the DFT code, with the learned potential PET-MAD choosing the steps (229 atoms): 7,466 s on 16 vCPUs (Intel Xeon).", "r²SCAN+rVV10 single point, with a search for lower electronic states, 4 runs (214 to 226 atoms): 2,820 to 4,624 s each on 16 vCPUs (AMD EPYC, Intel Xeon).", "anneals by molecular dynamics, and relaxations with a learned potential, and not DFT (214 atoms): 71 s on one shared H100.", "rev-vdW-DF2 single point of a molecule in the DFT code, with a search for lower electronic states, 2 runs (3 to 15 atoms): 12 to 101 s each on 8 vCPUs (AMD EPYC, Intel Xeon).", "optB88-vdW single point of a molecule in the DFT code, with a search for lower electronic states, 2 runs (3 to 15 atoms): 11 to 99 s each on 8 vCPUs (AMD EPYC, Intel Xeon).", "RPBE single point of a molecule in the DFT code, with a search for lower electronic states, 2 runs (3 to 15 atoms): 7 to 60 s each on 8 vCPUs (AMD EPYC, Intel Xeon).", "rev-vdW-DF2 single point, with a search for lower electronic states (226 atoms): 1,362 s on 16 vCPUs (Intel Xeon).", "optB88-vdW single point, with a search for lower electronic states (226 atoms): 2,076 s on 16 vCPUs (Intel Xeon).", "RPBE single point, with a search for lower electronic states (226 atoms): 3,235 s on 16 vCPUs (Intel Xeon).", "rev-vdW-DF2 single points on 4 structures in the DFT code, with a search for lower electronic states (229 atoms): 14,099 s on 16 vCPUs (Intel Xeon).", "optB88-vdW single points on 4 structures in the DFT code, with a search for lower electronic states (229 atoms): 5,244 s on 32 vCPUs (Intel Xeon).", "RPBE single points on 4 structures in the DFT code, with a search for lower electronic states (229 atoms): 7,533 s on 16 vCPUs (Intel Xeon).", "r²SCAN+rVV10 force constants by finite differences in the DFT code, 9 runs (214 to 229 atoms): 1,300 to 16,541 s each on 16 vCPUs (AMD EPYC, Intel Xeon).", "r²SCAN+rVV10 force constants by finite differences in the DFT code, 2 runs (3 to 15 atoms): 36 to 574 s each on 8 vCPUs (AMD EPYC)."]}